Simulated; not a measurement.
{"formula": "Y2Ir2Zn", "space_group": "C2/c", "property": "Bader charges", "method": {"name": "r²SCAN, with Bader's analysis of the density", "program": "our DFT code", "known_error": "In our tests on over 100 crystals, our DFT code's and VASP's mean charges of an element differed by 0.01 e in the median, and by about 0.3 e at most, in perchlorates, where our DFT code's match a calculation with all the electrons."}, "notes": ["A Bader charge is not an oxidation state: in a salt it's usually smaller, and in an alloy it also counts how the atoms share the space.", "Our own script averages the atoms' charges, and gives any maximum of the density on a bond between two like atoms of a non-metal or metalloid to those atoms.", "Electrons between the atoms, as in an electride, count as an atom's unless the density has a maximum there.", "The values leave out spin–orbit coupling."], "structure": {"cell": {"a": 9.998, "b": 5.395, "c": 7.802, "beta": 106.23}, "sites": [["Y", "8f", 0.1445, 0.1526, 0.1464], ["Ir", "8f", 0.1377, 0.3483, 0.5148], ["Zn", "4e", 0, 0.6339, 0.25]], "relaxed_in": "r²SCAN", "starting_structure": "a calculated one from the Alexandria database"}, "values": {"mean_charges_e": {"Y": 1.68, "Ir": -1.67, "Zn": -0.03}, "mean_basin_volumes_Å3": {"Y": 15.4, "Ir": 26.7, "Zn": 16.7}}, "ground_state": {"method": "r²SCAN", "program": "our DFT code", "energy_above_hull_meV_per_atom": 23, "magnetic_order": "none"}, "notes_on_the_results": {"notes": ["The remaining notes are on the crystal's structure and ground state.", "The crystal lies 23 meV per atom above another structure of this formula, one from OQMD in space group Immm."]}, "run_times": {"this_property": ["Our DFT code, r²SCAN single point with Bader charges (10 atoms, 486 k-points): 21 s on 16 vCPUs (AMD EPYC)."]}}